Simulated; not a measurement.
{"formula": "SrGeO3", "space_group": "P-1", "property": "doping limits", "method": {"name": "r²SCAN supercells of the charged native defects, at one k-point, corrected for their size, and set against HSE06's band edges", "program": "VASP 6.6.1, with our DFT code for the band edges and the permittivity, and pydefect 0.10.1 for the correction", "known_error": "Where two crystals' limits differed by 0.75 eV or more, the one with the lower value had reached the higher measured carrier density in 26 of 26 p-type pairs, mostly against three oxides, and 36 of 47 n-type ones, and in wide gaps the limits can be too hopeful by 0.7 eV or more."}, "notes": ["A limit is the Fermi level at which the first of these native defects costs nothing, and says nothing of whether a dopant dissolves or is shallow.", "The remaining notes are on the crystal's structure and ground state.", "The gap in r²SCAN is typically 20 to 30% too narrow, by our tests."], "caution": "Some of these results are doubtful; see the notes after them.", "values": {"host_band_gap_eV": 5.25, "p_type_limit_above_valence_band_eV": 1.17, "n_type_limit_below_conduction_band_eV": 0.59, "growth_for_these_limits": "the best for each doping", "are_only_lower_bounds": true}, "structure": {"cell": {"a": 8.664, "b": 9.956, "c": 11.178, "alpha": 73.93, "beta": 89.95, "gamma": 77.87}, "sites": [["Sr", "2i", 0.0681, 0.1484, 0.1562], ["Sr", "2i", 0.1011, 0.1488, 0.5155], ["Sr", "2i", 0.2483, 0.4979, 0.0105], ["Sr", "2i", 0.2486, 0.5023, 0.5087], ["Sr", "2i", 0.4153, 0.8501, 0.3371], ["Sr", "2i", 0.4237, 0.8425, 0.9858], ["Ge", "2i", 0.0032, 0.4952, 0.7507], ["Ge", "2i", 0.1056, 0.7909, 0.2165], ["Ge", "2i", 0.2406, 0.2034, 0.861], ["Ge", "2i", 0.2546, 0.7949, 0.7108], ["Ge", "2i", 0.4, 0.2037, 0.359], ["Ge", "2i", 0.4972, 0.5068, 0.7487], ["O", "2i", 0.0037, 0.5866, 0.86], ["O", "2i", 0.0426, 0.4141, 0.4035], ["O", "2i", 0.0774, 0.8963, 0.635], ["O", "2i", 0.0903, 0.1094, 0.8434], ["O", "2i", 0.1234, 0.6265, 0.178], ["O", "2i", 0.1308, 0.7631, 0.3757], ["O", "2i", 0.1849, 0.3684, 0.7403], ["O", "2i", 0.2308, 0.8965, 0.1409], ["O", "2i", 0.2436, 0.76, 0.8708], ["O", "2i", 0.2507, 0.2393, 0.0035], ["O", "2i", 0.2732, 0.1024, 0.3294], ["O", "2i", 0.3148, 0.6288, 0.6745], ["O", "2i", 0.3675, 0.2398, 0.5009], ["O", "2i", 0.3836, 0.3672, 0.2382], ["O", "2i", 0.4015, 0.8937, 0.6467], ["O", "2i", 0.42, 0.0971, 0.8444], ["O", "2i", 0.4539, 0.5865, 0.3588], ["O", "2i", 0.4949, 0.4154, 0.903]], "relaxed_in": "r²SCAN", "starting_structure": "a measured one from the Crystallography Open Database"}, "ground_state": {"method": "r²SCAN", "program": "our DFT code", "energy_above_hull_meV_per_atom": 0, "magnetic_order": "none"}, "notes_on_the_results": {"notes": ["The limits are from vacancies of Sr, Ge and O; the vacancy of a whole Ge₃O₉ ion; interstitial Sr, Ge and O; the antisites O on Sr, O on Ge, Sr on O, Ge on O and Ge on Sr. Of the sites of Sr, Ge and O, only three each were calculated. Net charges are in brackets, with any spin. With its electrons paired, each is taken at its usual charges, or, if it has none, at growing charges of both signs, up to one that is too great for it, and beyond 4 only as far as its ions' full charges lead. Unpaired electrons are tried where one of those states has a level for them. A listed state needn't be the defect's stable one anywhere in the gap, and at a high charge may include carriers that the host traps beside it. No molecular ion was calculated as an interstitial. The supercell has 120 atoms, and its images lie 11.7 Å apart. There, at one mean-value k-point, away from Γ, VASP relaxed 132 defect structures with PBEsol, and then, with r²SCAN, each defect's best at each charge that it held. A relaxation stops, often at its first step in the second functional, once it is predicted to gain under 4 meV more in the first or 8 meV in the second, and that gain is counted. One that runs out of steps may have up to 50 meV left. The size correction (after Kumagai and Oba) uses a static permittivity of 8.2 to 10.4 by axis.", "Aligned by the mean electrostatic potential, HSE06's valence-band top lies 0.80 eV below r²SCAN's, and its conduction-band bottom 0.31 eV above r²SCAN's, whose gap is 4.14 eV with the supercell's settings. The chemical potentials are bounded by the crystal's competing phases, calculated in our DFT code with r²SCAN at 0 K, and by O₂ at 1000 K and 1 bar, with free energies from CODATA and the NIST-JANAF tables. Any lower form of its own formula is ignored.", "p-type limit: 1.17 eV, counted from the valence-band top into the gap. With the Fermi level there, the O vacancy (2+) costs nothing. This is in the growth that favours p-type doping most, with chemical potentials, counted from the elements at 0 K, of −5.51 eV for Sr, −3.79 eV for Ge and −1.10 eV for O, in equilibrium with O₂ gas at 1000 K and 1 bar and solid Sr₂GeO₄ from the Materials Project.", "In that growth, with the Fermi level at the valence-band top, the formation energies, in the order in which the donors would pin it, are −2.34 eV for the O vacancy (2+), −6.16 eV for the Ge₃O₉ vacancy (6+), −3.41 eV for Sr on O (4+), −1.49 eV for Ge on Sr (2+), −2.87 eV for interstitial Ge (4+), −1.33 eV for interstitial Sr (2+), −2.09 eV for Ge on O (4+), −1.32 eV for Sr on O (3+, spin 1/2), −1.77 eV for Ge on O (5+, spin 1/2), −0.86 eV for interstitial Ge (3+, spin 1/2), 0.05 eV for Sr on O (2+), 0.25 eV for Ge on O (3+, spin 1/2), 0.61 eV for interstitial Ge (2+), 1.76 eV for Ge on O (2+), 0.91 eV for the O vacancy (+, spin 1/2), 1.52 eV for Ge on Sr (+, spin 1/2), 4.46 eV for interstitial Ge (+, spin 1/2) and 5.62 eV for O on Sr (+, spin 1/2). Where a defect costs more at a greater charge, by these energies it never takes that charge with the Fermi level in the gap. For Ge on O (6+) there is only a rough estimate from PBEsol, by which it would pin the Fermi level later. Around the O vacancy (2+), its nearest Ge (at first 1.71 Å away) moves about 0.9 Å outwards.", "n-type limit: 0.59 eV, counted from the conduction-band bottom into the gap. With the Fermi level there, interstitial O (2−) costs nothing. This is in the growth that favours n-type doping most, with chemical potentials, counted from the elements at 0 K, of −3.62 eV for Sr, 0.00 eV for Ge and −3.00 eV for O, in equilibrium with elemental Ge and solid Sr₂GeO₄ from the Materials Project.", "In that growth, with the Fermi level at the conduction-band bottom, the formation energies, in the order in which the acceptors would pin it, are −1.18 eV for interstitial O (2−), −0.16 eV for the Sr vacancy (2−), 0.39 eV for O on Sr (4−), 0.57 eV for the Ge vacancy (4−), 1.70 eV for the Ge vacancy (3−, spin 1/2), 1.44 eV for Ge on O (2−), 3.33 eV for O on Ge (4−), 2.68 eV for O on Sr (3−, spin 1/2), 4.64 eV for O on Ge (3−, spin 1/2), 1.79 eV for interstitial O (−, spin 1/2), 3.80 eV for Sr on O (2−), 3.97 eV for O on Sr (2−), 2.60 eV for Ge on O (−, spin 1/2), 6.27 eV for O on Ge (2−), 3.46 eV for the Sr vacancy (−, spin 1/2), 4.92 eV for Sr on O (−, spin 1/2), 7.25 eV for O on Sr (−, spin 1/2) and 8.06 eV for O on Ge (−, spin 1/2). For a lower form of O on Ge (4−) and O on Ge (6−) there is only a rough estimate from PBEsol, by which each would pin the Fermi level later. Interstitial O (2−) has 2 Ge at 1.91 Å and 1 Sr at 2.45 Å, and 2 O atoms have moved 0.8 to 0.9 Å away from it.", "HSE06 often falls short in a gap this wide. DD-RSH-CAM, a hybrid whose exact exchange follows the crystal's screening in r²SCAN, puts the band edges 7.4 eV apart, by our DFT code and without spin–orbit coupling. In oxides that is often 0.5 eV or more too wide. With its edges in place of HSE06's, the same defects would give a p-type limit of 2.72 eV and an n-type limit of 1.24 eV. That can't be trusted across so large a difference, but the limits from HSE06 are probably too hopeful.", "O on Sr (2+), O on Ge (2+) and O on Ge (+) are left out, since each doesn't hold that charge here, and takes electrons from the valence band or from distant atoms. Sr on O (4−), Sr on O (3−), Ge on O (4−) and Ge on O (3−) are left out, since each doesn't hold that charge here, and gives electrons to the conduction band or to distant atoms. Whether a defect holds a charge was tested only in PBEsol or r²SCAN, so a state that is left out might be held with the Fermi level between r²SCAN's band edge and HSE06's."]}, "run_times": {"this_property": ["Our DFT code, r²SCAN single point (60 atoms, 12 k-points): 23 s on 4 vCPUs (Intel Xeon 6975P-C).", "Our DFT code, HSE06 single point with band energies (60 atoms, 8 k-points, bands at 1 k-point): 7.6 min on 32 vCPUs (Intel Xeon).", "Our DFT code, r²SCAN single point with band energies (60 atoms, 24 k-points, bands at 4 k-points): 90 s on 4 vCPUs (Intel Xeon 6975P-C).", "Our DFT code, r²SCAN DFPT Γ-point phonons, permittivity and Born charges with their ground state (60 atoms, 12 k-points, further k-points of its own for the field's response): 6.8 min on 16 vCPUs (AMD EPYC).", "pydefect, finite-size charge corrections, 168 runs: 2 to 5 s each on 4 vCPUs, summing to 8.7 min.", "Our DFT code, r²SCAN DFPT permittivity and Born charges with their ground state (60 atoms, 12 k-points, further k-points of its own for the field's response): 2.1 min on 16 vCPUs (Intel Xeon).", "Our DFT code, RPA@r²SCAN dielectric matrix at one q-point with its ground state (60 atoms, 1 k-point, 3,772 empty bands, 100 eV screening cutoff): 3.3 min on 16 vCPUs (AMD EPYC).", "Our DFT code, DD-RSH-CAM single point (60 atoms, 8 k-points): 8.8 min on 32 vCPUs (Intel Xeon).", "Our DFT code, DD-RSH-CAM's screened stand-in single point with band energies (60 atoms, 8 k-points, bands at 1 k-point): 11 min on 32 vCPUs (Intel Xeon).", "Its runs, timed or not, include those on the perfect crystal, and any on an element, but not those behind its hull of competing phases."]}}